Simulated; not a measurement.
{"formula": "Y12Si5S28", "space_group": "P1", "property": "Bader charges", "method": {"name": "r²SCAN, with Bader's analysis of the density", "program": "our DFT code", "known_error": "In our tests on over 100 crystals, our DFT code's and VASP's mean charges of an element differed by 0.01 e in the median, and by about 0.3 e at most, in perchlorates, where our DFT code's match a calculation with all the electrons."}, "notes": ["Sites are numbered by element in the order of the structure's list, and are given only where an element's atoms differ by 0.05 e or more.", "A Bader charge is not an oxidation state: in a salt it's usually smaller, and in an alloy it also counts how the atoms share the space.", "Our own script averages the atoms' charges, and gives any maximum of the density on a bond between two like atoms of a non-metal or metalloid to those atoms.", "The remaining notes are on the crystal's structure and ground state.", "The gap in r²SCAN is typically 20 to 30% too narrow, by our tests."], "values": {"mean_charges_e": {"Y": 2.05, "Si": 2.64, "S": -1.35}, "charges_of_unlike_sites_e": {"Si1": 2.71, "Si2": 2.71, "Si3": 2.72, "Si4": 2.72, "Si5": 2.37, "S1": -1.32, "S2": -1.31, "S3": -1.3, "S4": -1.31, "S5": -1.41, "S6": -1.41, "S7": -1.36, "S8": -1.38, "S9": -1.38, "S10": -1.38, "S11": -1.38, "S12": -1.37, "S13": -1.37, "S14": -1.38, "S15": -1.41, "S16": -1.41, "S17": -1.3, "S18": -1.32, "S19": -1.31, "S20": -1.29, "S21": -1.37, "S22": -1.38, "S23": -1.31, "S24": -1.29, "S25": -1.32, "S26": -1.3, "S27": -1.37, "S28": -1.38}, "mean_basin_volumes_Å3": {"Y": 14.5, "Si": 5.5, "S": 26.8}}, "structure": {"cell": {"a": 9.775, "b": 11.329, "c": 11.342, "alpha": 61.04, "beta": 64.49, "gamma": 64.45}, "sites": [["Y", "1a", 0, 0, 0], ["Y", "1a", 0.0014, 0.5176, 0.4631], ["Y", "1a", 0.0893, 0.2352, 0.1769], ["Y", "1a", 0.1002, 0.6959, 0.7004], ["Y", "1a", 0.213, 0.5754, 0.0617], ["Y", "1a", 0.2358, 0.0849, 0.5371], ["Y", "1a", 0.5041, 0.9524, 0.95], ["Y", "1a", 0.5174, 0.4734, 0.4186], ["Y", "1a", 0.6457, 0.3409, 0.7893], ["Y", "1a", 0.6485, 0.8095, 0.3023], ["Y", "1a", 0.7284, 0.0433, 0.4975], ["Y", "1a", 0.7391, 0.5311, 0.0153], ["Si", "1a", 0.2044, 0.3474, 0.738], ["Si", "1a", 0.2019, 0.857, 0.2494], ["Si", "1a", 0.5365, 0.2731, 0.1543], ["Si", "1a", 0.5348, 0.7752, 0.6592], ["Si", "1a", 0.8706, 0.9897, 0.7744], ["S", "1a", 0.0057, 0.9857, 0.5528], ["S", "1a", 0.0341, 0.5033, 0.9946], ["S", "1a", 0.1047, 0.8358, 0.8418], ["S", "1a", 0.1243, 0.3298, 0.3345], ["S", "1a", 0.2004, 0.6727, 0.4296], ["S", "1a", 0.2042, 0.1674, 0.9237], ["S", "1a", 0.2822, 0.8141, 0.0621], ["S", "1a", 0.2926, 0.3109, 0.5481], ["S", "1a", 0.3382, 0.9785, 0.2205], ["S", "1a", 0.3565, 0.4587, 0.7026], ["S", "1a", 0.3899, 0.8031, 0.5455], ["S", "1a", 0.3973, 0.3048, 0.0343], ["S", "1a", 0.4486, 0.4606, 0.1963], ["S", "1a", 0.4476, 0.9648, 0.6981], ["S", "1a", 0.5296, 0.5975, 0.8468], ["S", "1a", 0.5425, 0.0845, 0.3325], ["S", "1a", 0.6064, 0.6831, 0.1798], ["S", "1a", 0.6449, 0.146, 0.7083], ["S", "1a", 0.7105, 0.5078, 0.5121], ["S", "1a", 0.7209, -0.002, 1.0024], ["S", "1a", 0.7634, 0.7781, 0.5156], ["S", "1a", 0.7659, 0.2756, 0.0097], ["S", "1a", 0.7716, 0.3006, 0.306], ["S", "1a", 0.7803, 0.805, 0.8102], ["S", "1a", 0.9603, 0.1693, 0.7311], ["S", "1a", 0.9638, 0.716, 0.214], ["S", "1a", 0.9738, 0.49, 0.7338], ["S", "1a", 0.9758, 0.0072, 0.2493]], "relaxed_in": "r²SCAN", "starting_structure": "a calculated one from the Materials Project"}, "ground_state": {"method": "r²SCAN", "program": "our DFT code", "energy_above_hull_meV_per_atom": 14, "magnetic_order": "none"}, "run_times": {"this_property": ["Our DFT code, r²SCAN single point with Bader charges (45 atoms, 48 k-points): 71 s on 16 vCPUs (AMD EPYC)."]}}